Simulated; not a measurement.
{"formula": "C12H15NO", "space_group": "P2_1", "property": "relaxed structure and formation energy", "method": {"name": "r²SCAN+rVV10", "program": "dft", "known_error": "On molecular and organic crystals with hydrogen in our tests, none with a Hubbard U, it put 14 formation energies 0.1 eV per atom below their measured enthalpies, and made volumes 5% too small, on average. Its competing phases and elements may have used any of our builds. Put on one zero, their energies agreed within 0.13 meV per atom in nine of ten, but about one magnetic run in fifty ended in another state."}, "notes": ["The hull is built from a list of measured and predicted phases of these elements, in the same method. Most of those were relaxed by a learned potential and then loosely by DFT, which in a few left the potential's cell as it was.", "The formation energy leaves out zero-point energy, which matters with so much hydrogen.", "The cohesive energy is relative to free atoms, and not to free molecules.", "An organic compound can lie far above the hull and still keep, since its bonds change only over high barriers.", "The groups are judged by their atoms' distances, and leave out bonds to metals.", "A label such as C1 counts that element's sites, in the structure's order.", "The formation energy is relative to graphite, H₂ molecules, O₂ molecules and N₂ molecules.", "Our list of phases has no other structure of this formula, so none was compared.", "In a crystal of molecules, the gap in r²SCAN+rVV10 was typically 35 to 45% narrower than by G₀W₀ in our tests."], "values": {"formation_energy_eV_per_atom": -0.101, "energy_above_hull_meV_per_atom": 173, "cohesive_energy_eV_per_atom": 4.76, "band_gap_eV": 3.95, "gap_is_direct": false, "least_direct_gap_eV": 3.97, "density_g_per_cm3": 1.29, "volume_Å3_per_atom": 8.37, "magnetic_order": "none", "covalent_groups_of_non_metals_per_formula_unit": {"C12H15NO": 1}, "dimensions_of_bonding": 0, "is_polar": true, "nearest_neighbours_Å": {"C–H": 1.08, "C–N": 1.16, "C–O": 1.21, "C–C": 1.33}, "neighbours": {"C1": "1 H at 1.09 Å and 2 C at 1.33 and 1.50 Å (C–C–C 128°)", "C2, C3, C5, C7 and C9": "2 H at 1.09 to 1.10 Å (106 to 108° apart) and 2 C at 1.51 to 1.55 Å (C–C–C 104 to 113°)", "C4": "4 C (1 at 1.50, 1 at 1.54 and 2 at 1.55 Å)", "C6": "2 H at 1.08 and 1.09 Å (117° apart) and 1 C at 1.33 Å", "C8 and C11": "1 H at 1.10 Å and 3 C at 1.46 to 1.55 Å", "C10": "1 N at 1.16 Å and 1 C at 1.46 Å (N–C–C 179°)", "C12": "1 O at 1.21 Å and 2 C at 1.51 and 1.52 Å", "H1, H2, H3, H4, H5, H6, H7, H8, H9, H10, H11, H12, H13, H14 and H15": "1 C at 1.08 to 1.10 Å", "O": "1 C at 1.21 Å", "N": "1 C at 1.16 Å"}, "lowest_mixture_of_other_formulas": [{"formula": "CH4", "space_group": "I-43m", "share_of_atoms": 0.431, "formation_energy_eV_per_atom": -0.258, "structure_is_from": "the Materials Project"}, {"formula": "C", "share_of_atoms": 0.328}, {"formula": "NH3·H2O", "space_group": "Pbca", "share_of_atoms": 0.241, "formation_energy_eV_per_atom": -0.675}], "energy_above_that_mixture_meV_per_atom": 173}, "structure": {"cell": {"a": 7.15, "b": 6.384, "c": 10.873, "beta": 101.88}, "sites": [["C", "2a", 0.0051, 0, 0.2555], ["C", "2a", 0.0424, 0.1048, 0.7673], ["C", "2a", 0.0999, 0.347, 0.9565], ["C", "2a", 0.108, 0.3244, 0.8155], ["C", "2a", 0.1131, 0.0417, 0.6495], ["C", "2a", 0.1581, 0.9882, 0.3482], ["C", "2a", 0.2792, 0.2405, 0.0301], ["C", "2a", 0.3246, 0.3538, 0.821], ["C", "2a", 0.3305, 0.0449, 0.6755], ["C", "2a", 0.367, 0.4072, 0.6039], ["C", "2a", 0.4069, 0.2665, 0.7118], ["C", "2a", 0.4234, 0.2645, 0.9474], ["H", "2a", 0.0339, 0.7844, 0.0257], ["H", "2a", 0.0464, 0.6543, 0.7789], ["H", "2a", 0.0555, 0.1473, 0.5717], ["H", "2a", 0.0613, 0.8854, 0.6188], ["H", "2a", 0.1136, 0.5958, 0.2482], ["H", "2a", 0.1062, 0.5126, 0.9806], ["H", "2a", 0.0979, -0.0089, 0.8416], ["H", "2a", 0.2155, 0.8408, 0.389], ["H", "2a", 0.2299, 0.1299, 0.3879], ["H", "2a", 0.2598, 0.0721, 0.043], ["H", "2a", 0.3331, 0.3059, 0.1234], ["H", "2a", 0.3558, 0.5222, 0.8321], ["H", "2a", 0.3871, -0.0115, 0.5959], ["H", "2a", 0.3869, 0.9417, 0.7553], ["H", "2a", 0.437, 0.7625, 0.2572], ["O", "2a", 0.4073, 0.7234, 0.0243], ["N", "2a", 0.3372, 0.5186, 0.5184]], "relaxed_in": "r²SCAN+rVV10", "before_relaxation": {"source": "a measured one from the Crystallography Open Database", "space_group": "P2_1", "cell": {"a": 7.245, "b": 6.492, "c": 11.174, "beta": 102.22}, "sites": [["C", "2a", 0.0036, 0, 0.2576], ["C", "2a", 0.0499, 0.1109, 0.7654], ["C", "2a", 0.0992, 0.3484, 0.9495], ["C", "2a", 0.1107, 0.3277, 0.813], ["C", "2a", 0.1226, 0.0509, 0.6512], ["C", "2a", 0.1539, 0.9856, 0.3488], ["C", "2a", 0.2769, 0.2448, 0.023], ["C", "2a", 0.3247, 0.3611, 0.8206], ["C", "2a", 0.338, 0.0598, 0.6776], ["C", "2a", 0.3651, 0.4183, 0.6083], ["C", "2a", 0.4084, 0.2787, 0.7148], ["C", "2a", 0.4211, 0.269, 0.9434], ["H", "2a", 0.0155, 0.7793, 0.0353], ["H", "2a", 0.0373, 0.6358, 0.7662], ["H", "2a", 0.0701, 0.1462, 0.5833], ["H", "2a", 0.0798, 0.9098, 0.6255], ["H", "2a", 0.0897, 0.6036, 0.2538], ["H", "2a", 0.0953, 0.4953, 0.9727], ["H", "2a", 0.097, 0.0096, 0.831], ["H", "2a", 0.2018, 0.8541, 0.3769], ["H", "2a", 0.2135, 0.1069, 0.3859], ["H", "2a", 0.2534, 0.0976, 0.0372], ["H", "2a", 0.3203, 0.3138, 0.1031], ["H", "2a", 0.3481, 0.513, 0.8256], ["H", "2a", 0.3833, 0.0173, 0.6037], ["H", "2a", 0.3902, 0.9626, 0.7444], ["H", "2a", 0.4512, 0.7729, 0.2567], ["O", "2a", 0.4128, 0.7256, 0.0281], ["N", "2a", 0.3338, 0.5261, 0.5254]]}}, "measured": ["Measured at 100 K: a = 7.245 Å, b = 6.492 Å, c = 11.174 Å and β = 102.22° (Chem.Commun., 2011; COD 7105895). The relaxed volume is 5.5% smaller. In the measured cell, the relaxed fractional coordinates put every atom but H within 0.09 Å of its measured place, and every H within 0.23 Å. A measured place of H is often rough, above all where it was found with X-rays, which hardly see H and put it too near the atom that it is bonded to."], "notes_on_the_results": {"notes": ["DFT reaches this structure both by itself and after a learned potential has taken the relaxation's first steps. No distortion of lower symmetry was looked for, except any that an order of spins or orbitals brings, so the crystal may be unstable against one.", "Its volume ends 5% smaller than in the measured structure from which it began. The calculation leaves out thermal and zero-point expansion.", "The strongest bonds, judged by their lengths, form separate C₁₂H₁₅ON groups, and the shortest contact between those is H–H at 1.90 Å. Between atoms other than H it is C–O at 3.06 Å.", "No moments survive from a start with parallel spins.", "The band gap is indirect, from a point near k = (0.5, 0.3, 0) to the zone-boundary point k = (0.5, 0, −0.5). The least direct gap lies at a point near k = (0.5, 0.2, 0). Here k is in the reciprocal axes of the conventional cell."]}, "run_times": {"relaxation_and_ground_state": ["The learned potential PET-MAD, first guess at the structure, which DFT may not use (58 atoms): 34 s on 4 vCPUs (Intel Xeon).", "r²SCAN+rVV10 single point, 2 runs (58 atoms, 18 k-points, spin-polarised): 13 to 17 s each on 16 vCPUs (AMD EPYC).", "r²SCAN+rVV10 relaxation, 3 runs (58 atoms): from 19 s (12 k-points, 11 steps) to 29 s (18 k-points, 14 steps) on 16 vCPUs (AMD EPYC), summing to 75 s.", "r²SCAN+rVV10 single point with band energies, 3 runs (58 atoms, 24 k-points): from 15 s (bands at 15 k-points) to 22 s (bands at 76 k-points) on 16 vCPUs (AMD EPYC), summing to 57 s.", "Together these used 45 vCPU-minutes."]}}